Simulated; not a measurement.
{"formula": "KMnAlO4", "space_group": "P2/m", "property": "relaxed structure and formation energy", "method": {"name": "r²SCAN+U (U = 1.7 eV on Mn)", "program": "dft", "known_error": "On oxides and halides with a U in our tests, it missed measured formation enthalpies by 0.03 eV per atom and volumes by 1% on average. Its competing phases and elements may have used any of our builds. Put on one zero, their energies agreed within 0.13 meV per atom in nine of ten, but about one magnetic run in fifty ended in another state."}, "notes": ["A learned potential took the relaxation's first steps, and DFT finished it. No distortion of lower symmetry was looked for, except any that an order of spins or orbitals brings, so the crystal may be unstable against one.", "The hull is built from a list of measured and predicted phases of these elements, in the same method. Most of those were relaxed by a learned potential and then loosely by DFT, which in a few left the potential's cell as it was.", "The energies of the metals with a U, and of O₂, F₂ and Cl₂, each have a shift that is fitted to measured formation enthalpies.", "A label such as O1 counts that element's sites, in the structure's order.", "The formation energy is relative to bcc K, Mn's fitted energy, fcc Al and O₂'s fitted energy.", "Our list of phases has no other structure of this formula, so none was compared.", "Its gap is called direct or indirect in the zone of the magnetic cell, which is twice as large as the crystal's primitive cell and folds its bands.", "In our tests on oxides, the gap in r²SCAN with a U missed measured ones by 0.5 eV on average, and was about as often too wide as too narrow.", "r²SCAN+U can choose the wrong magnetic order, or give one to a crystal that really has none."], "values": {"formation_energy_eV_per_atom": -2.479, "energy_above_hull_meV_per_atom": 10, "band_gap_eV": 2.94, "gap_is_direct": false, "least_direct_gap_eV": 3.01, "density_g_per_cm3": 3.49, "volume_Å3_per_atom": 12.57, "magnetic_order": "antiferromagnetic", "kind_of_order_is_decided_in_this_method": true, "net_moment_μB_per_formula_unit": 0.0, "dimensions_of_bonding": 3, "is_polar": false, "nearest_neighbours_Å": {"Mn–O": 1.9, "Al–O": 1.91, "K–O": 2.69}, "neighbours": {"K": "6 O (4 at 2.69 and 2 at 2.73 Å)", "Mn": "6 O (2 at 1.90 and 4 at 1.92 Å) [MnO₆ octahedron, angles 83 to 97°]", "Al": "6 O (2 at 1.91 and 4 at 1.92 Å) [AlO₆ octahedron, angles 83 to 97°]", "O1": "1 Al at 1.91 Å, 2 Mn at 1.92 Å and 1 K at 2.73 Å", "O2": "1 Mn at 1.90 Å, 2 Al at 1.92 Å and 2 K at 2.69 Å"}, "shortest_distances_of_other_pairs_Å": {"Mn–Al": 2.84, "K–K": 2.88, "Mn–Mn": 2.88, "Al–Al": 2.88, "K–Al": 3.49, "K–Mn": 3.55}, "lowest_mixture_of_other_formulas": [{"formula": "KMn3AlO8", "space_group": "Cm", "share_of_atoms": 0.619, "formation_energy_eV_per_atom": -2.246, "structure_is_by_analogy": true}, {"formula": "KAlO2", "space_group": "Pbca", "share_of_atoms": 0.381, "formation_energy_eV_per_atom": -2.885, "structure_is_from": "the Materials Project"}], "energy_above_that_mixture_meV_per_atom": 10}, "structure": {"cell": {"a": 4.893, "b": 2.883, "c": 6.483, "beta": 105.81}, "sites": [["K", "1a", 0, 0, 0], ["Mn", "1f", 0, 0.5, 0.5], ["Al", "1g", 0.5, 0, 0.5], ["O", "2m", 0.2213, 0, 0.6571], ["O", "2n", 0.2774, 0.5, 0.3445]], "relaxed_in": "r²SCAN+U (U = 1.7 eV on Mn)", "before_relaxation": {"source": "a calculated one, made by putting other elements into a structure from the Materials Project or the Crystallography Open Database and relaxing it with the learned potential PET-OMat", "space_group": "P-1", "cell": {"a": 2.929, "b": 4.961, "c": 6.534, "alpha": 74.95, "beta": 88.8, "gamma": 89.8}, "sites": [["K", "1a", 0, 0, 0], ["Mn", "1f", 0.5, 0, 0.5], ["Al", "1g", 0, 0.5, 0.5], ["O", "2i", 0.0067, 0.2189, 0.3436], ["O", "2i", 0.4944, 0.2811, 0.6559]]}}, "notes_on_the_results": {"notes": ["The crystal's relaxation began in space group P-1 with 7 atoms in the primitive cell, and ended within 0.03 Å of the higher symmetry of space group P2/m.", "Through its 6 O, Mn shares edges with 2 Mn and 4 Al. Through its 6 O, Al shares edges with 4 Mn and 2 Al. That count leaves out K.", "Occupations of the d shells' natural orbitals, out of 1 for each spin, with U = 1.7 eV on Mn: Mn, majority 1.00 × 2, 0.99, 0.52, 0.49 and minority 0.33 × 2, 0.12, 0.11, 0.10."]}, "run_times": {"relaxation_and_ground_state": ["r²SCAN+U single point, 16 runs: from 4 s (7 atoms, 96 k-points, light settings) to 11 s (7 atoms, 432 k-points, spin-polarised) on 4 vCPUs (AMD EPYC), summing to 1.9 min.", "r²SCAN+U single point, 2 runs (spin-polarised): 10 s (28 atoms, 30 k-points, light settings) and 17 s (14 atoms, 216 k-points) on 16 vCPUs (Intel Xeon).", "r²SCAN+U relaxation, 2 runs (spin-polarised): 10 s (7 atoms, 96 k-points, 7 steps) and 11 s (14 atoms, 60 k-points, 6 steps) on 16 vCPUs (Intel Xeon).", "r²SCAN+U single point with band energies, 3 runs (14 atoms, 216 k-points, spin-polarised): from 11 s (bands at 119 k-points) to 16 s (bands at 41 k-points) on 16 vCPUs, summing to 43 s.", "Together these used 32 vCPU-minutes."]}}